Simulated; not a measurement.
{"formula": "BaCr2AsO10", "space_group": "P-1", "property": "relaxed structure and formation energy", "method": {"name": "r²SCAN", "program": "dft", "known_error": "On oxides and halides in our tests, it missed measured formation enthalpies by 0.07 eV per atom and volumes by 1% on average. Its competing phases and elements may have used any of our builds. Put on one zero, their energies agreed within 0.13 meV per atom in nine of ten, but about one magnetic run in fifty ended in another state."}, "notes": ["The hull is built from a list of measured and predicted phases of these elements, in the same method. Most of those were relaxed by a learned potential and then loosely by DFT, which in a few left the potential's cell as it was.", "In our tests the cohesive energies of 22 transition metals missed by 0.4 eV per atom on average, and a compound carries its elements' errors in proportion.", "A label such as Cr1 counts that element's sites, in the structure's order.", "Our list of phases has no other structure of this formula, so none was compared.", "In a chromate or an alkali metal's vanadate, the gap in r²SCAN can be too wide, as four were by 15 to 23% in our tests."], "caution": "Some of these results are doubtful; see the notes after them.", "values": {"formation_energy_eV_per_atom": -1.834, "energy_above_hull_meV_per_atom": 57, "cohesive_energy_eV_per_atom": 4.71, "band_gap_eV": 2.85, "gap_is_direct": false, "least_direct_gap_eV": 2.88, "density_g_per_cm3": 3.82, "volume_Å3_per_atom": 14.79, "magnetic_order": "none", "dimensions_of_bonding": 3, "is_polar": false, "nearest_neighbours_Å": {"O–O": 1.47, "Cr–O": 1.59, "As–O": 1.63, "Ba–O": 2.72}, "neighbours": {"Ba": "9 O at 2.72 to 2.93 Å [2 more O at 3.46 to 3.51 Å]", "Cr1 and Cr2": "4 O (3 at 1.59 to 1.62 and 1 at 1.80 to 1.82 Å) [CrO₄ tetrahedron, uneven bonds]", "As": "4 O (1 at 1.63, 2 at 1.70 and 1 at 1.81 Å) [AsO₄ tetrahedron, uneven bonds, angles 99 to 118°]", "O1, O3, O5, O6 and O10": "1 Cr at 1.59 to 1.61 Å and 1 Ba at 2.72 to 2.87 Å", "O2 and O7": "1 As at 1.70 Å and 1 Cr at 1.80 to 1.82 Å (As–O–Cr 130 to 140°)", "O4": "1 Cr at 1.62 Å and 2 Ba at 2.84 and 2.89 Å", "O8": "1 O at 1.47 Å and 1 As at 1.81 Å (O–O–As 108°)", "O9": "1 As at 1.63 Å and 2 Ba at 2.74 and 2.93 Å"}, "shortest_distances_of_other_pairs_Å": {"Ba–Cr": 3.84, "Cr–Cr": 3.87}, "lowest_mixture_of_other_formulas": [{"formula": "BaCr2O7", "space_group": "C2/c", "share_of_atoms": 0.714, "formation_energy_eV_per_atom": -2.224, "structure_is_from": "the Materials Project"}, {"formula": "As2O5", "space_group": "P2_12_12_1", "share_of_atoms": 0.25, "formation_energy_eV_per_atom": -1.209, "structure_is_from": "the Materials Project"}, {"formula": "O2", "space_group": "C2/m", "share_of_atoms": 0.036, "formation_energy_eV_per_atom": -0.028, "structure_is_from": "the Materials Project"}], "energy_above_that_mixture_meV_per_atom": 57}, "structure": {"cell": {"a": 7.413, "b": 7.959, "c": 8.327, "alpha": 119.79, "beta": 92.47, "gamma": 100.44}, "sites": [["Ba", "2i", 0.2189, 0.3435, 0.2911], ["Cr", "2i", 0.0791, 0.7745, 0.201], ["Cr", "2i", 0.2935, 0.8912, 0.7466], ["As", "2i", 0.3542, 0.2841, 0.7235], ["O", "2i", 0.0406, 0.6964, 0.9822], ["O", "2i", 0.1306, 0.3055, 0.7285], ["O", "2i", 0.1437, 0.0134, 0.3202], ["O", "2i", 0.1429, 0.6898, 0.5958], ["O", "2i", 0.2323, 0.6784, 0.2433], ["O", "2i", 0.2004, 0.0184, 0.9248], ["O", "2i", 0.3638, 0.0451, 0.6463], ["O", "2i", 0.4582, 0.3947, 0.9644], ["O", "2i", 0.4479, 0.3875, 0.6111], ["O", "2i", 0.4725, 0.8372, 0.8031]], "relaxed_in": "r²SCAN", "before_relaxation": {"source": "a calculated one from the Alexandria database", "space_group": "P-1", "cell": {"a": 7.859, "b": 8.073, "c": 8.207, "alpha": 116.79, "beta": 91.59, "gamma": 100.51}, "sites": [["Ba", "2i", 0.2451, 0.359, 0.2941], ["Cr", "2i", 0.0646, 0.7768, 0.1961], ["Cr", "2i", 0.3, 0.886, 0.7416], ["As", "2i", 0.343, 0.2844, 0.7377], ["O", "2i", 0.0097, 0.6955, 0.9763], ["O", "2i", 0.1217, 0.2931, 0.7076], ["O", "2i", 0.1253, 0.0083, 0.2929], ["O", "2i", 0.1558, 0.6913, 0.6062], ["O", "2i", 0.2202, 0.684, 0.2323], ["O", "2i", 0.2263, 0.0034, 0.9353], ["O", "2i", 0.3402, 0.0392, 0.6331], ["O", "2i", 0.4083, 0.3684, 0.9693], ["O", "2i", 0.4417, 0.3853, 0.6169], ["O", "2i", 0.4813, 0.8319, 0.7799]]}}, "notes_on_the_results": {"notes": ["DFT reaches this structure both by itself and after a learned potential has taken the relaxation's first steps. No distortion of lower symmetry was looked for, except any that an order of spins or orbitals brings, so the crystal may be unstable against one.", "The crystal's relaxation moved far from the starting structure.", "Through its 9 O, Ba shares edges with 2 Ba, and corners with 7 Cr and 2 As. Through its 4 O, Cr1 shares corners with 3 Ba and 1 As. Through its 4 O, Cr2 shares corners with 4 Ba and 1 As. Through its 4 O, As shares corners with 2 Ba and 2 Cr.", "The formation energy is relative to bcc Ba, antiferromagnetic bcc Cr, black As (not its usual form) and O₂ molecules.", "No moments survive from a start with parallel spins.", "The band gap is indirect, from Γ to a point near k = (0.37, 0.18, 0). The least direct gap lies at a point near k = (−0.23, 0.1, 0.01). Here k is in the reciprocal axes of the conventional cell."]}, "run_times": {"relaxation_and_ground_state": ["The learned potential PET-OMat, first guess at the structure, which DFT may not use (28 atoms): 13 s on 4 vCPUs (AMD EPYC).", "r²SCAN single point, 60 runs: from 12 s (28 atoms, 3×3×3 k-mesh, spin-polarised) to 5.0 min (28 atoms, 216 k-points, spin-polarised) on 16 vCPUs (AMD EPYC), summing to 46 min.", "r²SCAN relaxation, 10 runs: from 18 s (28 atoms, 3×3×3 k-mesh, 9 steps) to 14 min (112 atoms, 32 k-points, spin-polarised, 11 steps) on 16 vCPUs (AMD EPYC), summing to 34 min.", "r²SCAN single point, 8 runs (spin-polarised, light settings): from 1.9 min (56 atoms, 32 k-points) to 11 min (112 atoms, 20 k-points) on 16 vCPUs (AMD EPYC), summing to 43 min.", "r²SCAN single point with band energies, 3 runs (28 atoms, 3×3×3 k-mesh): from 12 s (bands at 30 k-points) to 29 s (bands at 125 k-points) on 16 vCPUs (AMD EPYC), summing to 56 s.", "Together these used 33 vCPU-hours."]}}